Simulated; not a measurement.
{"formula": "SrZrNi2As2", "space_group": "P6_3/mmc", "property": "electric field gradients and quadrupole couplings", "method": {"name": "r²SCAN", "program": "our DFT code", "known_error": "In our tests on 74 crystals, 83 quadrupole couplings of various elements lay typically 10% from the measured ones, and within 25% four times in five, though small ones can be far off."}, "notes": ["The gradients are for atoms at rest. Vzz is the tensor's principal value of largest size. A coupling is the size of eQVzz/h, for the isotope's tabulated quadrupole moment Q (Stone, IAEA, INDC(NDS)-0833, 2021).", "The gradient at Ni is less sure than the known error says. In our repeats of gradients over 0.3 × 10²¹ V/m² that passed our other checks, our DFT code's and VASP's sizes differed by over a quarter at 17 of 48 sites of Ni and 12 of 44 of Ir, against 4% of all others."], "caution": "Some of these results are doubtful; see the notes after them.", "structure": {"cell": {"a": 4.01, "c": 15.978}, "sites": [["Sr", "2b", 0, 0, 0.25], ["Zr", "2a", 0, 0, 0], ["Ni", "4f", "1/3", "2/3", 0.0988], ["As", "4f", "1/3", "2/3", 0.6114]], "relaxed_in": "r²SCAN", "starting_structure": "a calculated one, made by putting other elements into a structure from the Materials Project or the Crystallography Open Database and relaxing it with the learned potential PET-OMat"}, "values": {"sites": {"Sr": {"Vzz_1e21_V_per_m2": -3.22, "asymmetry": 0.0, "isotope": "87Sr", "quadrupole_coupling_size_MHz": 23.7, "highest_NQR_line_MHz": 3.96}, "Zr": {"Vzz_1e21_V_per_m2": 0.76, "asymmetry": 0.0, "isotope": "91Zr", "quadrupole_coupling_size_MHz": 3.22, "highest_NQR_line_MHz": 0.966}, "Ni": {"Vzz_1e21_V_per_m2": 3.18, "asymmetry": 0.0, "isotope": "61Ni", "quadrupole_coupling_size_MHz": 12.4, "highest_NQR_line_MHz": 6.22}, "As": {"Vzz_1e21_V_per_m2": -1.11, "asymmetry": 0.0, "Vzz_axis": "along c", "isotope": "75As", "quadrupole_coupling_size_MHz": 8.32, "highest_NQR_line_MHz": 4.16}}}, "ground_state": {"method": "r²SCAN", "program": "our DFT code", "energy_above_hull_meV_per_atom": 0, "magnetic_order": "none"}, "notes_on_the_results": {"notes": ["By Löwdin's projections, As's p orbital along the axis of Vzz holds 1.38 electrons, and the two across it 1.31 each on average. These counts move charge from anions to cations, so they compare only between sites with like neighbours, and to about 0.03 electron. In our tests an imbalance of under 0.2 electron followed the gradient poorly.", "At Sr, Zr and Ni, a coarser mesh of k-points may change the gradient by up to a quarter, or by 0.04 × 10²¹ V/m² where it is small."]}, "run_times": {"this_property": ["Our DFT code, r²SCAN single point with electric field gradients (12 atoms, 1,024 k-points): 13 s on 16 vCPUs (AMD EPYC).", "Our DFT code, r²SCAN single point with electric field gradients (12 atoms, 576 k-points): 44 s on 4 vCPUs (Intel Xeon).", "Our DFT code, r²SCAN single point (12 atoms, 576 k-points): 55 s on 4 vCPUs (Intel Xeon).", "Together these used 10 vCPU-minutes."]}}